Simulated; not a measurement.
{"formula": "Ba8Bi4Zr3O24", "space_group": "I4/mmm", "property": "relaxed structure and formation energy", "method": {"name": "r²SCAN", "program": "dft", "known_error": "On oxides and halides in our tests, it missed measured formation enthalpies by 0.07 eV per atom and volumes by 1% on average. Its competing phases and elements may have used any of our builds. Put on one zero, their energies agreed within 0.13 meV per atom in nine of ten, but about one magnetic run in fifty ended in another state."}, "notes": ["A learned potential took the relaxation's first steps, and DFT finished it. No distortion of lower symmetry was looked for, except any that an order of spins or orbitals brings, so the crystal may be unstable against one.", "The values with spin–orbit coupling rest on a further run, with no atom moved. All the others leave it out. In our tests on four compounds of Pb, formation energies lay 0.12 eV per atom below measured enthalpies on average without the coupling, and 0.03 below with it.", "The hull is built from a list of measured and predicted phases of these elements, in the same method. Most of those were relaxed by a learned potential and then loosely by DFT, which in a few left the potential's cell as it was.", "In our tests the cohesive energies of 22 transition metals missed by 0.4 eV per atom on average, and a compound carries its elements' errors in proportion.", "Without spin–orbit coupling, which lowers free atoms of Tl, Pb, Bi and Po, the cohesive energy is too high.", "A label such as Bi1 counts that element's sites, in the structure's order.", "Our list of phases has no other structure of this formula, so none was compared.", "The gap in r²SCAN is typically 20 to 30% too narrow, by our tests."], "caution": "Some of these results are doubtful; see the notes after them.", "structure": {"cell": {"a": 8.45, "c": 16.993}, "sites": [["Ba", "16m", 0.2346, 0.2346, 0.3813], ["Bi", "4c", 0, 0.5, 0], ["Bi", "4e", 0, 0, 0.244], ["Zr", "2a", 0, 0, 0], ["Zr", "4d", 0, 0.5, 0.25], ["O", "4e", 0, 0, 0.123], ["O", "4e", 0, 0, 0.3628], ["O", "8g", 0, 0.5, 0.1272], ["O", "8i", 0.2457, 0, 0], ["O", "8j", 0.2363, 0.5, 0], ["O", "16n", 0, 0.2524, 0.2459]], "relaxed_in": "r²SCAN", "before_relaxation": {"source": "a guess, made by putting other elements into another crystal's structure, and relaxing or resizing it with learned potentials", "space_group": "I4/mmm", "cell": {"a": 8.45, "c": 16.986}, "sites": [["Ba", "16m", 0.2347, 0.2347, 0.3813], ["Bi", "4c", 0, 0.5, 0], ["Bi", "4e", 0, 0, 0.2439], ["Zr", "2a", 0, 0, 0], ["Zr", "4d", 0, 0.5, 0.25], ["O", "4e", 0, 0, 0.1226], ["O", "4e", 0, 0, 0.363], ["O", "8g", 0, 0.5, 0.127], ["O", "8i", 0.2459, 0, 0], ["O", "8j", 0.2367, 0.5, 0], ["O", "16n", 0, 0.2528, 0.2456]]}}, "values": {"formation_energy_eV_per_atom": -2.582, "energy_above_hull_meV_per_atom": 0, "cohesive_energy_eV_per_atom": 5.42, "band_gap_eV": 2.22, "density_g_per_cm3": 7.09, "volume_Å3_per_atom": 15.56, "magnetic_order": "none", "formation_energy_with_spin_orbit_eV_per_atom": -2.535, "band_gap_with_spin_orbit_eV": 2.26, "dimensions_of_bonding": 3, "is_polar": false, "nearest_neighbours_Å": {"Bi–O": 2.0, "Zr–O": 2.08, "Ba–O": 2.82}, "neighbours": {"Ba": "12 O at 2.82 to 3.17 Å [BaO₁₂ cuboctahedron]", "Bi1 and Bi2": "6 O at 2.00 to 2.16 Å [BiO₆ octahedron]", "Zr1 and Zr2": "6 O at 2.08 to 2.09 Å [ZrO₆ octahedron]", "O1, O3, O4 and O6": "1 Bi at 2.06 to 2.16 Å, 1 Zr at 2.08 to 2.09 Å (Bi–O–Zr 179 to 180°) and 4 Ba at 3.00 to 3.17 Å", "O2 and O5": "1 Bi at 2.00 to 2.02 Å and 4 Ba at 2.82 to 2.84 Å"}, "shortest_distances_of_other_pairs_Å": {"Ba–Bi": 3.61, "Ba–Zr": 3.73, "Ba–Ba": 3.96}, "lowest_mixture_of_other_formulas": [{"formula": "Ba2Bi2O7", "space_group": "Imma", "share_of_atoms": 0.423, "formation_energy_eV_per_atom": -1.831, "structure_is_by_analogy": true}, {"formula": "BaZrO3", "space_group": "Pm-3m", "share_of_atoms": 0.385, "formation_energy_eV_per_atom": -3.596, "structure_is_from": "the Materials Project"}, {"formula": "Ba4Bi2O9", "space_group": "P-1", "share_of_atoms": 0.192, "formation_energy_eV_per_atom": -2.152, "structure_is_by_analogy": true}], "energy_above_that_mixture_meV_per_atom": -10}, "notes_on_the_results": {"notes": ["Through its 12 O, Ba shares faces with 6 Ba, 4 Bi and 3 Zr, and corners with 12 Ba. Through its 6 O, Bi1 shares faces with 8 Ba, and corners with 4 Zr. Through its 6 O, Bi2 shares faces with 8 Ba, and corners with 5 Zr. Through its 6 O, each Zr shares faces with 8 Ba, and corners with 6 Bi.", "The formation energy is relative to bcc Ba, rhombohedral Bi, ω-Zr (lower in r²SCAN than its usual form) and O₂ molecules.", "The relaxed crystal is itself among the listed phases, one built by analogy with a form of Ba₈Zr₃Sb₄O₂₄.", "No moments survive from a start with parallel spins.", "Whether the band gap is direct is left open, since the calculated cell is nearly 4 copies of a smaller one, whose bands it folds together."]}, "run_times": {"relaxation_and_ground_state": ["The learned potential PET-MAD, first guess at the structure, which DFT may not use (39 atoms): 13 s on 4 vCPUs (AMD EPYC).", "r²SCAN single point, 2 runs (39 atoms, 16 k-points): 18 s and 20 s (spin-polarised) on 4 vCPUs (AMD EPYC).", "r²SCAN single point (39 atoms, 75 k-points): 11 s on 16 vCPUs (AMD EPYC).", "r²SCAN relaxation (39 atoms, 16 k-points, 6 steps): 12 s on 16 vCPUs (AMD EPYC).", "r²SCAN single point with band energies, 2 runs (39 atoms, 16 k-points): 16 s (bands at 20 k-points) and 19 s (bands at 38 k-points) on 16 vCPUs (AMD EPYC).", "r²SCAN+SOC single point with band energies (39 atoms, 16 k-points, bands at 9 k-points): 30 s on 16 vCPUs (AMD EPYC).", "Together these used 27 vCPU-minutes."]}}